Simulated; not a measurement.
{"fragment": "CHCNCH", "formula": "C3H2N", "face": "Ru(10-11)", "about": "Part of a network of reactions for the thermal atomic layer deposition of Ru on itself. The slab was cut from the crystal at rev-vdW-DF2's lattice (a = 2.711, c = 4.276 Å), and is 6.5 Å thick, with its lowest 50% of atoms held. In rev-vdW-DF2 its surface energy is 10% above that of the lowest face that was tried, (0001). In rev-vdW-DF2's tests of this slab with Cl, CO and an adatom, a finer k-mesh than the energies' moved an energy of adsorption by up to 0.02 eV (1.0%), a wider cell (where the site was the same) by 0.008 eV (0.4%), and more held layers by 0.09 eV (4.8%), where the percentages are of those energies' mean size.", "method": "Plane-wave PAW DFT. rev-vdW-DF2 made the structures and vibrations, from starts that learned potentials proposed, and r²SCAN+rVV10, optB88-vdW and RPBE are single points on those structures. optB88-vdW is close kin to rev-vdW-DF2, so their agreement shows little, and RPBE has no dispersion, so it binds large fragments too weakly. A star marks what is adsorbed. Each fragment is alone in its cell on a clean face, where a film that grows is crowded and rough. Energies are electronic, with no zero-point energy unless they say so. The slab is Ru56, with its lowest 28 atoms held, in a cell of 0.93 nm² by 22.5 Å, with a dipole correction. Its k-mesh is 2×2 shifted for structures and 3×3 for energies, which are extrapolated from a Gaussian smearing of 0.2 eV. Each energy had a search for lower electronic states. rev-vdW-DF2's also tested for a magnet, and the other methods have spin only where it found one. Free molecules and solids were relaxed in rev-vdW-DF2 too, in cells and meshes of their own, and each method has one cutoff for them and the slab. Atoms count as bonded within 1.22 times the sum of their covalent radii plus 0.1 Å, and hollows of different stacking aren't told apart. Wavenumbers are with the slab held still, so by the reduced mass the stretch of a bond to one of its atoms is too low, by up to about half where that atom is much the lighter.", "search": "The learned potential PET-MAD relaxed 112 starts, which were made by docking it at random sites. It then tried 64 changes to the lowest. Another learned potential relaxed 144 more starts. DFT relaxed 5 of the proposed structures.", "known_errors": ["Against 9 binding energies of H, O and small molecules on Ru, Rh and Ir, derived from measurements, the mean absolute error was 0.33 eV (29% of the mean size) in rev-vdW-DF2, 0.49 (43%) in r²SCAN+rVV10, 0.33 (29%) in optB88-vdW and 0.29 (25%) in RPBE. In rev-vdW-DF2, all of them were too strong. RPBE's error is mostly that of NH₃ and two alkanes, which it binds too weakly or not at all. In rev-vdW-DF2, 7 differences between them of over 0.2 eV (0.61 on average) were 25% off, and 100% had the right sign. So rev-vdW-DF2 missed our pass mark (0.2 eV and 25%, with differences under 50% off and 85% right in sign). Trends between faces are barely tested. No measured case had a halogen, a precursor or a large ligand, or was on Mo or a compound.", "A random 75 early fragments were searched again, about three times as hard and from another seed. In rev-vdW-DF2 that found a state over 0.1 eV lower (3% of a mean formation energy) in 6 of them, by at most 0.8 eV. The larger ones among them had had about 50 to 65 starts on PET-MAD, where later ones have 112."], "first_starts_that_became_something_else_on_PET-MAD": {"CHCNC* + H*": 2, "CHCCHN*": 1}, "formation_energy_eV": {"reaction": "3 CH4(g) + NH3(g) → CHCNCH* + 6.5 H2(g)", "rev-vdW-DF2": 3.42, "r²SCAN+rVV10": 3.8, "optB88-vdW": 3.54, "RPBE": 4.92, "range": "1.50 eV, 38% of their mean size (0.38 eV without RPBE)", "signs": "agree"}, "in_rev-vdW-DF2": {"bonded": "C to 2 Ru (×2); N to 1 Ru; C to 3 Ru", "bonds_to_the_slab_Å": {"C1–Ru(s)": [2.04, 2.12], "C3–Ru(s)": [2.09, 2.16], "N4–Ru(s)": [2.25], "C5–Ru(s)": [2.02, 2.29, 2.47]}, "own_bonds_Å": {"C1–H2": 1.1, "C1–C3": 1.43, "C3–N4": 1.38, "N4–C5": 1.37, "C5–H6": 1.11}, "bader_charge_e": -0.95, "bader_charges_e": {"C1": -0.33, "H2": 0.08, "C3": 0.15, "N4": -0.99, "C5": 0.1, "H6": 0.06}, "work_function_eV": {"clean": 5.2, "with_it": 5.09}, "d_band_centre_of_the_bonded_atoms_when_clean_eV": -1.38, "largest_move_of_a_slab_atom_Å": 0.13, "wavenumbers_cm-1": "172 207 295 348 360 449 456 523 585 653 672 935 1008 1126 1187 1257 2818 2978", "poses_and_their_eV_above_it_on_the_structures_mesh": [["C to 2 Ru (×2); N to 1 Ru; C to 3 Ru", 0.0], ["C to 2 Ru (×3); N to 1 Ru", 0.02], ["C to 3 Ru; C to 2 Ru (×2)", 0.09], ["C to 2 Ru (×3); N to 1 Ru", 0.11]], "structure_Å": "C1 0.00 0.00 1.44; H2 -0.48 -0.06 2.43; C3 1.41 -0.10 1.28; N4 2.20 -0.98 1.98; C5 3.50 -1.13 1.57; H6 4.08 -1.80 2.24; Ru(s) -0.63 1.37 0.06; Ru(s) -0.61 -1.49 0.06; Ru(s) 2.07 1.24 -0.19; Ru(s) 2.11 -1.50 -0.20; Ru(s) 4.38 -0.11 0.06; Ru(s) 4.36 -2.85 0.03"}, "run_times": ["a search for a fragment's poses with the learned potential PET-MAD (62 atoms): 493 s on 16 vCPUs (Intel Xeon).", "relaxations with a learned potential, and not DFT (62 atoms): 17 s on one shared H100.", "rev-vdW-DF2 relaxation of a slab, 6 runs (56 to 62 atoms): 27 to 107 s each on 16 vCPUs (AMD EPYC, Intel Xeon).", "rev-vdW-DF2 single point on a slab, with a search for lower electronic states, 4 runs (56 to 62 atoms): 19 to 693 s each on 16 vCPUs (AMD EPYC, Intel Xeon).", "r²SCAN+rVV10 single point on a slab, with a search for lower electronic states, 2 runs (56 to 62 atoms): 134 to 170 s each on 16 vCPUs (AMD EPYC, Intel Xeon).", "optB88-vdW single point on a slab, with a search for lower electronic states, 2 runs (56 to 62 atoms): 45 to 57 s each on 16 vCPUs (AMD EPYC, Intel Xeon).", "RPBE single point on a slab, with a search for lower electronic states, 2 runs (56 to 62 atoms): 58 to 65 s each on 16 vCPUs (Intel Xeon).", "rev-vdW-DF2 force constants of an adsorbate by finite differences in the DFT code (62 atoms): 622 s on 16 vCPUs (Intel Xeon)."]}